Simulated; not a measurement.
{"step": "RhCl(PF3)2* → Rh(PF3)2* + Cl*", "covered_by": "C2H5*, 8 in the cell, or 5.1 a nm²", "face": "Rh(111)", "about": "Part of a network of reactions for the thermal atomic layer deposition of Rh on itself. The slab was cut from the crystal at rev-vdW-DF2's lattice (a = 3.811 Å), and is 6.6 Å thick, with its lowest 50% of atoms held. In rev-vdW-DF2's tests of this slab with Cl, CO and an adatom, a finer k-mesh than the energies' moved an energy of adsorption by up to 0.01 eV (0.6%), a wider cell (where the site was the same) by 0.04 eV (2.1%), and more held layers by 0.06 eV (3.0%), where the percentages are of those energies' mean size. The clean slab has no moment in rev-vdW-DF2, but r²SCAN+rVV10 has a magnetic state that is 3 meV an atom lower, which isn't used.", "method": "Plane-wave PAW DFT in our DFT code. rev-vdW-DF2 made the structures and vibrations, from starts that learned potentials proposed, and r²SCAN+rVV10, optB88-vdW and RPBE are single points on those structures. optB88-vdW is close kin to rev-vdW-DF2, so their agreement shows little. RPBE has no dispersion, so it binds large fragments too weakly, to the slab and to each other. A star marks what is adsorbed. Energies are electronic, with no zero-point energy unless they say so. PET-MAD ran with D3 dispersion. The slab is Rh100, with its lowest 50 atoms held, in a cell of 1.57 nm² by 25 Å, with a dipole correction. Its k-mesh is 2×2 shifted for structures and 3×3 for energies, which are extrapolated from a Gaussian smearing of 0.2 eV. Each energy had a search for lower electronic states. rev-vdW-DF2's also tested for a magnet, and the other methods have spin only where it found one. In a bond or a structure the slab's atoms are marked (s) and the layer's (l), and z is from the slab's highest atom under the layer alone. Atoms count as bonded within 1.22 times the sum of their covalent radii plus 0.1 Å, and hollows of different stacking aren't told apart. Wavenumbers are with the slab held still, so by the reduced mass the stretch of a bond to one of its atoms is too low, by up to about half where that atom is much the lighter. The layer is held still too, so the stretch of a heavy atom's bond to one of its light atoms can be several times too low. The layer's copies are spectators, and whatever the equation names is added to them. Every structure has that same count, which stay whole on the slab but are arranged anew, and its energy is taken against the layer alone, as its own search arranged it, which needn't be the lowest way. What is added can squeeze the spectators into the rest of a small cell, which can cost more than on a wide face at this coverage. Only a metal atom that is added, bare or in a complex, may bond to spectators, and not if one of its ligands is their like. Any other bond to one counts as another species, and so as another step. Whether such a layer would form, or last at a process's temperature, isn't tested here. Each reactant and product is at its lowest found, in a cell of its own with the whole layer. But RhCl(PF3)2* was sought by landing the free molecule, so a lower form may lie behind a barrier. A path may pass through such a form, and the values still count from the given one.", "the_layer_alone_in_rev-vdW-DF2": {"copies_by_their_bonds": {"C to 1 Rh": 6, "C to 2 Rh; H to 1 Rh": 2}}, "search": "The learned potential PET-MAD began 18 scans and 40 guesses with the bonds half made, tried tops in 80 further arrangements of the spectators, and refined the lowest. DFT tried 3 of its lowest paths, and a lower one may exist. Moves between sites, of the spectators too, are taken to be faster than the step.", "known_errors": ["Against 15 barriers of small molecules on Ru, Rh, Ir and NiAl, derived from measurements (three are those of functionals that match molecular beams, one of them RPBE), the mean absolute error was 0.41 eV (46% of the mean size) in rev-vdW-DF2, 0.50 (55%) in r²SCAN+rVV10, 0.35 (39%) in optB88-vdW and 0.16 (18%) in RPBE. On average rev-vdW-DF2 put the 7 from the gas 0.56 eV (77%) too low, the 5 splittings on the surface 0.29 eV (31%) too low and the 3 recombinations 0.28 eV (22%) too high. In rev-vdW-DF2, 29 differences between them of over 0.2 eV (0.87 on average) were 58% off, and 86% had the right sign. So rev-vdW-DF2 missed our pass mark (0.2 eV and 25%, with differences under 50% off and 85% right in sign). RPBE met it. Trends between faces are barely tested. No measured case had a halogen, a precursor or a large ligand, or was on Mo or a silicide.", "In all 26 whole reactions that were checked against tabulated enthalpies (of metal halides, carbonyls and RuO₄), all four methods put the way from the gaseous precursor to the film too far uphill, by a mean 1.6 to 1.9 eV a molecule (47% to 57% of the mean size). Their spread doesn't show this error, and how it's shared among the steps is unknown.", "That check is of clean faces. Among spectators only two values were checked, water's binding among O on Ru and CO's barrier to burning among O on Rh (with 0.44 of a layer, against the measured 0.5), and the mean absolute error was 0.18 eV (20% of the mean size) in rev-vdW-DF2, 0.33 (37%) in r²SCAN+rVV10, 0.18 (21%) in optB88-vdW and 0.27 (30%) in RPBE. These are too few for a pass.", "A lower arrangement may exist. A fragment that is no step's reactant has seldom had such a start.", "Of 161 random states and tops on covered faces, a search twice as long from another seed found one lower by over 0.1 eV for 29 (18%), by 1.12 eV at most, and only a higher one for 25. It found one for 1 of the 2 that had none.", "In 14 random cases with no spin in the narrower cells, VASP's r²SCAN+rVV10 gave the saddles' heights over their two ends within 0.008 eV of this program's on average (1.0% of their mean size), and 0.04 eV at worst."], "outcome": "In DFT a rough band between a minimum of the reactants and one of the products showed no saddle above both, so the top is the highest minimum on it.", "top_above_the_reactants_eV": {"covered": {"rev-vdW-DF2": 0.3, "r²SCAN+rVV10": 0.28, "optB88-vdW": 0.29}, "clean": {"rev-vdW-DF2": 0.07, "r²SCAN+rVV10": 0.2, "optB88-vdW": 0.06, "RPBE": -0.13}}, "top_above_the_free_molecule_eV": {"covered": {"rev-vdW-DF2": -1.54, "r²SCAN+rVV10": -1.96, "optB88-vdW": -1.64, "RPBE": 1.37, "range": "3.33 eV, 205% of their mean size (0.42 eV without RPBE)", "signs": "differ, but only by RPBE's"}, "clean": {"rev-vdW-DF2": -3.25, "r²SCAN+rVV10": -3.66, "optB88-vdW": -3.34, "RPBE": -1.61}}, "rise_of_the_top_from_the_clean_face_eV": {"rev-vdW-DF2": 1.71, "r²SCAN+rVV10": 1.71, "optB88-vdW": 1.69, "RPBE": 2.98, "range": "1.29 eV, 64% of their mean size (0.02 eV without RPBE)", "signs": "agree"}, "entrance": {"about": "A rough estimate of what it costs to get through the layer. PET-MAD pressed the molecule through the layer onto the slab and lifted it off in several ways, and DFT relaxed only the highest point of the lowest one or two, with the height of its centre held and springs that keep its bonds from stretching far, which can raise it. A point whose layer then moved by over 0.8 Å is passed over, so the easiest way in may be lower. It lay 5.2 Å from the slab. That is no saddle, it includes any rearranging of the layer, and the factor has no entropy. The layer moved by up to 0.6 Å in that relaxation, so a point further in may lie higher.", "above_the_free_molecule_eV": {"rev-vdW-DF2": 0.35, "r²SCAN+rVV10": 0.28, "optB88-vdW": 0.27, "RPBE": 1.12, "range": "0.85 eV, 168% of their mean size (0.08 eV without RPBE)", "signs": "agree"}, "°C": [200, 300, 400], "log10_Boltzmann_factor": {"rev-vdW-DF2": [-3.8, -3.1, -2.7], "r²SCAN+rVV10": [-3.0, -2.5, -2.1], "optB88-vdW": [-2.9, -2.4, -2.1], "RPBE": [-11.9, -9.8, -8.4], "range": [9.0, 7.4, 6.3], "range_without_RPBE": [0.9, 0.7, 0.6]}}, "rates": {"about": "By transition-state theory, at kT/h over the highest in free energy of the top and the two sides, with no tunnelling, diffusion or count of equivalent paths. Where two fragments meet, a constant is per site, and is to be multiplied by both coverages. The adsorbate's atoms vibrate harmonically on a rigid slab, with imaginary modes and those under 50 cm⁻¹ raised to that, which understates the entropy of what is loosely bound. They leave out the layer's own vibrations and the entropy of its arrangements. The products apart have no energy here, so no rise to them is counted.", "°C": [200, 300, 400], "forward": {"rev-vdW-DF2_zero_point_change_to_the_top_eV": 0.0, "rev-vdW-DF2_prefactor_over_the_top_at_300_°C_per_s": "1.6e+13", "log10_rate_constant_per_s": {"rev-vdW-DF2": [10.0, 10.6, 11.1], "r²SCAN+rVV10": [10.2, 10.8, 11.2], "optB88-vdW": [10.0, 10.7, 11.1], "RPBE": [9.8, 10.5, 11.0], "range": [0.4, 0.3, 0.2], "range_without_RPBE": [0.2, 0.2, 0.1]}}, "from_the_gas": {"about": "Of an ideal gas that is trapped at every collision, and then either leaves or takes this step, on 15 sites a nm². It assumes a free way to where the path begins, which may be a ready hole in the layer, so the real chance may be orders of magnitude lower, as by the entrance's factor.", "collisions_per_site_and_s_at_10_Pa": [4600.0, 4100.0, 3800.0], "log10_chance_per_collision_if_the_way_in_is_free": {"rev-vdW-DF2": [0.0, 0.0, 0.0], "r²SCAN+rVV10": [0.0, 0.0, 0.0], "optB88-vdW": [0.0, 0.0, 0.0], "RPBE": [-21.0, -18.2, -16.2], "range": [21.0, 18.2, 16.2], "range_without_RPBE": [0.0, 0.0, 0.0]}}}, "in_rev-vdW-DF2": {"apart": {"RhCl(PF3)2*": "Rh to 3 Rh; Cl to 1 Rh"}, "along_the_path": {"before": {"eV_against_the_top_on_the_structures_mesh": 0.0, "parting_Rh1–Cl2_Å": 2.56, "bonded": "Rh to 3 Rh; Cl to 2 Rh"}, "top": {"eV_against_the_top_on_the_structures_mesh": 0.0, "parting_Rh1–Cl2_Å": 2.56, "bonded": "Rh to 3 Rh; Cl to 2 Rh"}, "after": {"eV_against_the_top_on_the_structures_mesh": -0.12, "parting_Rh1–Cl2_Å": 3.52, "bonded": "Rh to 3 Rh; Cl to 3 Rh"}}, "at_the_top": {"bonds_to_the_slab_Å": {"Rh1–Rh(s)": [2.62, 2.65, 2.82], "Cl2–Rh(s)": [2.39, 2.81]}, "own_bonds_Å": {"Rh1–Cl2": 2.56, "Rh1–P4": 2.17, "F3–P4": 1.58, "P4–F5": 1.59, "P4–F6": 1.59, "Rh1–P8": 2.21, "F7–P8": 1.59, "P8–F9": 1.6, "P8–F10": 1.59}, "bader_charge_e": -0.49, "bader_charges_e": {"Rh1": 0.0, "Cl2": -0.42, "F3": -0.82, "P4": 2.38, "F5": -0.79, "F6": -0.8, "F7": -0.79, "P8": 2.35, "F9": -0.8, "F10": -0.79}, "work_function_eV": {"the_layer_alone": 4.28, "with_it": 4.75}, "wavenumbers_cm-1": "50 57 65 70 73 77 98 105 110 126 170 174 185 198 207 224 245 278 342 350 359 363 478 492 756 769 778 793 800 810", "to_the_nearest_spectators_Å": ["F3–H(l) 2.27", "F6–H(l) 2.40", "Cl2–H(l) 2.53"], "structure_Å": "Rh1 0.00 0.00 2.10; Cl2 -1.64 1.97 2.04; F3 -2.21 -2.34 3.00; P4 -0.96 -1.45 3.40; F5 -1.59 -0.90 4.76; F6 -0.10 -2.62 4.07; F7 0.39 1.97 4.66; P8 1.08 0.78 3.86; F9 2.58 1.34 3.97; F10 1.23 -0.21 5.10; Rh(s) -0.98 -1.09 -0.11; Rh(s) 1.73 -1.14 0.18; Rh(s) 0.42 1.22 -0.18; Rh(s) -2.32 1.25 -0.14; Rh(s) -0.97 3.55 -0.18; H(l) -4.35 -2.82 2.41; H(l) -0.95 -4.58 2.96; H(l) -4.16 2.09 2.24"}}, "notes": ["Where a top lies below the reactants or the products, the barrier is only the rise to the higher of those.", "In RPBE the reactant lies above the free molecule at this structure, so barriers and rates from that state mean little there."], "doubts": ["Some of these results are doubtful; see the notes after them."], "notes_on_the_results": {"doubts": ["On PET-MAD 12 of 64 starts of RhCl(PF3)2* on the clean face broke up, so it may split as it lands. Its state is only the lowest that stayed whole."]}, "run_times": ["a search for a fragment's layers with the learned potential PET-MAD (212 atoms): 8,177 s on 16 vCPUs (AMD EPYC).", "anneals by molecular dynamics, and relaxations with a learned potential, and not DFT (156 atoms): 129 s on one shared H100.", "relaxations with a learned potential, and not DFT (156 atoms): 2 s on one shared H100.", "rev-vdW-DF2 relaxation of a slab in our DFT code, 4 runs (156 atoms): 274 to 561 s each on 16 vCPUs (AMD EPYC).", "rev-vdW-DF2 single point on a slab in our DFT code, with a search for lower electronic states, 3 runs (156 to 166 atoms): 57 to 1,201 s each on 16 vCPUs (AMD EPYC).", "a search for a fragment's poses with the learned potential PET-MAD (110 atoms): 782 s on 16 vCPUs (AMD EPYC).", "a search for a step's saddles with the learned potential PET-MAD, 2 runs (110 to 166 atoms): 1,114 to 2,902 s each on 16 vCPUs (AMD EPYC).", "a search for a fragment's poses among spectators with the learned potential PET-MAD (166 atoms): 2,506 s on 16 vCPUs (AMD EPYC).", "rev-vdW-DF2 search for a saddle and its ends in our DFT code, with the learned potential PET-MAD choosing the steps (166 atoms): 5,634 s on 16 vCPUs (AMD EPYC).", "r²SCAN+rVV10 single point on a slab in our DFT code, with a search for lower electronic states, 2 runs (156 to 166 atoms): 471 to 515 s each on 16 vCPUs (AMD EPYC).", "optB88-vdW single point on a slab in our DFT code, with a search for lower electronic states, 2 runs (156 to 166 atoms): 132 to 185 s each on 16 vCPUs (AMD EPYC).", "RPBE single point on a slab in our DFT code, with a search for lower electronic states, 2 runs (156 to 166 atoms): 94 to 142 s each on 16 vCPUs (AMD EPYC).", "rev-vdW-DF2 force constants of an adsorbate by finite differences in our DFT code, 2 runs (166 atoms): 3,064 to 3,132 s each on 16 vCPUs (Intel Xeon)."]}